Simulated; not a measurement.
{"formula": "ScZrZn2", "space_group": "P4/mmm", "property": "magnetic moments under pressure", "method": {"name": "r²SCAN, from cells of slightly less and more volume with the shape and atoms relaxed, at 0 K", "program": "dft", "known_error": "In our tests of r²SCAN on three strongly magnetic metals, the net moment's fall with pressure was within 12% of the measured one in two of them, but three times too small in YFe₂, and in 29 crystals whose d ln m/d ln V was 1 or more, another meta-GGA found no magnetic order in half, and typically differed by a factor of two in the rest."}, "caution": "The crystal's structure or ground state is in some doubt; see the notes after the results.", "values": {"log_moment_slope_with_log_volume": 3.65, "hydrostatic_bulk_modulus_GPa": 95.7}, "structure": {"cell": {"a": 3.295, "c": 6.776}, "sites": [["Sc", "1a", 0, 0, 0], ["Zr", "1b", 0, 0, 0.5], ["Zn", "2h", 0.5, 0.5, 0.243]], "relaxed_in": "r²SCAN", "starting_structure": "a calculated one from the Alexandria database"}, "ground_state": {"method": "r²SCAN", "program": "dft", "energy_above_hull_meV_per_atom": 7, "magnetic_order": "ferromagnetic", "kind_of_order_is_decided_in_this_method": false}, "notes_on_the_results": {"notes": ["With 2% less and more volume (steps of 0.02 in ln V), and the shape and atoms relaxed, in the same magnetic order, the pressure changes by +1.99 and −1.84 GPa, which is a bulk modulus of 95.7 GPa. Each 1% of volume changes a by 0.37% and c by 0.27%.", "The integral of the spin density's size, which is 0.13 μB per atom, changes by −7.60% when squeezed and by +7.01% when stretched, so d ln m/d ln V is 3.65. The net moment changes by −0.030 and +0.027 μB per formula unit.", "The remaining notes are on the crystal's structure and ground state.", "The magnetic order is undecided, since the lowest states are too close to rank with confidence. DFT often gives a metal weak moments that the real one lacks, so this one's may not be real."]}, "run_times": {"this_property": ["r²SCAN relaxation in a fixed cell, 5 runs (4 atoms, 2,744 k-points, spin-polarised): from 11 s (1 step) to 20 s (3 steps) on 16 vCPUs (AMD EPYC), summing to 78 s."]}}